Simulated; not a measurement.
{"formula": "SrGd2O4", "space_group": "Fd-3m", "property": "magnetic ground state among collinear orders", "method": {"name": "r²SCAN", "program": "dft", "known_error": "On compounds whose moments are Gd's in our tests, it told rightly whether a magnet has a net moment or is an antiferromagnet in 74 of 88, and gave a net moment to 14 of the 68 antiferromagnets. Its competing phases and elements may have used one too. Put on one zero, their energies agreed within 0.13 meV per atom in nine of ten, but about one magnetic run in fifty ended in another state."}, "notes": ["The moments are spins alone, and a site's is that within a sphere whose radius is about 0.4 of its atom's shortest bond.", "The gap in r²SCAN is typically 20 to 30% too narrow, by our tests."], "caution": "Some of these results are doubtful; see the notes after them.", "structure": {"origin_choice": 2, "cell": {"a": 9.913}, "sites": [["Sr", "8a", 0.125, 0.125, 0.125], ["Gd", "16d", 0.5, 0.5, 0.5], ["O", "32e", 0.2661, 0.2661, 0.2661]], "relaxed_in": "r²SCAN", "starting_structure": "a guess, made by putting other elements into a known structure and scaling its cell"}, "values": {"magnetic_order": "antiferromagnetic", "kind_of_order_is_decided_in_this_method": true, "net_moment_μB_per_formula_unit": 0.0, "site_moments_μB": {"Gd": [6.86, -6.86]}, "list_of_orders": [{"order": "the ground state's order (spins opposed in 2/3 of the Gd–Gd pairs at 3.50 Å and 2/3 at 6.07 Å)", "energy_meV_per_magnetic_atom": -4.3}, {"order": "spins opposed in 2/3 of the Gd–Gd pairs at 3.50 Å and 1/3 at 6.07 Å", "energy_meV_per_magnetic_atom": -4.3}, {"order": "spins opposed in half of the Gd–Gd pairs at 3.50 Å and half at 6.07 Å", "energy_meV_per_magnetic_atom": -3.2}, {"order": "spins opposed in 1/3 of the Gd–Gd pairs at 3.50 Å and 2/3 at 6.07 Å", "energy_meV_per_magnetic_atom": -2.1}, {"order": "parallel spins", "energy_meV_per_magnetic_atom": 0}]}, "ground_state": {"method": "r²SCAN", "program": "dft", "energy_above_hull_meV_per_atom": 26}, "notes_on_the_results": {"notes": ["By their coarse meshes of k-points, the list's energies can be several meV off.", "The crystal lies 26 meV per atom above another structure of this formula, a measured one (COD 1532402) in space group Pnma.", "Spins are opposed in 2/3 of the Gd–Gd pairs at 3.50 Å. The spins form alternating (100) layers, 2.5 Å apart.", "This is the lowest state found from five collinear starts. The list's distances and energies, per Gd, are from rougher runs with fewer k-points, on the structure relaxed from parallel spins. With the full k-points, and relaxed only where that promised a gain, this state lies 4.3 meV per Gd below parallel spins. Relaxing this order promised next to no gain, so its structure is the one to which the parallel start relaxed."]}}